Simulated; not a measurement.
{"formula": "CaPt2O4", "space_group": "P4_2/mmc", "property": "relaxed structure and formation energy", "method": {"name": "r²SCAN", "program": "our DFT code", "known_error": "On oxides and halides in our tests, it missed measured formation enthalpies by 0.07 eV per atom and volumes by 1% on average. Its competing phases and elements may have used any of our builds. Put on one zero, their energies agreed within 0.13 meV per atom in nine of ten, but about one magnetic run in fifty ended in another state."}, "notes": ["A learned potential took the relaxation's first steps, and DFT finished it. No distortion of lower symmetry was looked for, except any that an order of spins or orbitals brings, so the crystal may be unstable against one.", "The values with spin–orbit coupling rest on a further run, with no atom moved and the spins started along c. All the others leave it out. In our tests on six compounds, our DFT code and VASP differed by 0.01 eV per atom on average in the coupling's effect on the formation energy.", "The hull is built from a list of measured and predicted phases of these elements, in the same method. Most of those were relaxed by a learned potential and then loosely by DFT, which in a few left the potential's cell as it was.", "In our tests the cohesive energies of 22 transition metals missed by 0.4 eV per atom on average, and a compound carries its elements' errors in proportion.", "The states at the Fermi level are averaged over about 0.1 eV.", "The formation energy is relative to fcc Ca, fcc Pt and O₂ molecules.", "Our list of phases has no other structure of this formula, so none was compared.", "Without a U, r²SCAN can turn an insulating oxide or halide with moments into a metal.", "r²SCAN can give a metal moments that are too large, or that the real one lacks, and can choose the wrong order."], "caution": "Some of these results are doubtful; see the notes after them.", "values": {"formation_energy_eV_per_atom": -1.327, "energy_above_hull_meV_per_atom": 119, "cohesive_energy_eV_per_atom": 4.87, "band_gap_eV": 0.0, "states_at_fermi_level_per_eV_per_atom": 0.64, "unenhanced_sommerfeld_coefficient_mJ_per_K2_per_mol_of_atoms": 1.52, "density_g_per_cm3": 8.89, "volume_Å3_per_atom": 13.19, "magnetic_order": "ferromagnetic", "kind_of_order_is_decided_in_this_method": false, "net_moment_μB_per_formula_unit": 0.54, "formation_energy_with_spin_orbit_eV_per_atom": -1.349, "band_gap_with_spin_orbit_eV": 0.0, "dimensions_of_bonding": 3, "is_polar": false, "nearest_neighbours_Å": {"Pt–O": 1.98, "Ca–O": 2.47}, "neighbours": {"Ca": "8 O at 2.47 Å [CaO₈ cube]", "Pt": "4 O at 1.98 Å and 2 Pt at 2.76 and 2.95 Å [PtO₄ square]", "O": "2 Pt at 1.98 Å (120° apart) and 2 Ca at 2.47 Å"}, "shortest_distances_of_other_pairs_Å": {"Ca–Pt": 3.17}, "lowest_mixture_of_other_formulas": [{"formula": "CaPtO3", "space_group": "Cmcm", "share_of_atoms": 0.476, "formation_energy_eV_per_atom": -1.793, "structure_is_from": "the Materials Project"}, {"formula": "CaPt3O6", "space_group": "Cmmm", "share_of_atoms": 0.476, "formation_energy_eV_per_atom": -1.242, "structure_is_by_analogy": true}, {"formula": "Pt", "share_of_atoms": 0.048}], "energy_above_that_mixture_meV_per_atom": 119}, "structure": {"cell": {"a": 5.708, "c": 5.669}, "sites": [["Ca", "2c", 0, 0.5, 0], ["Pt", "4j", 0.2414, 0, 0], ["O", "8n", 0.2426, 0.2426, 0.25]], "relaxed_in": "r²SCAN", "before_relaxation": {"source": "a calculated one from the Materials Project", "space_group": "P4_2/mmc", "cell": {"a": 5.782, "c": 5.747}, "sites": [["Ca", "2c", 0, 0.5, 0], ["Pt", "4j", 0.2389, 0, 0], ["O", "8n", 0.2429, 0.2429, 0.25]]}}, "notes_on_the_results": {"notes": ["Through its 8 O, Ca shares edges with 8 Pt, and corners with 8 Ca. Through its 4 O, Pt shares edges with 4 Ca, and corners with 4 Pt (Pt–O–Pt 120°).", "The relaxed crystal is itself among the listed phases, one from the Materials Project, and the Materials Project or the COD lists a sample in its space group.", "The magnetic order is undecided, since the lowest states are too close to rank with confidence.", "Its states at the Fermi level have no value with spin–orbit coupling, since the ground state and the further runs with it and without it don't all have the same net moment, which may or may not be the coupling's doing.", "The moments vanish in a run with spin–orbit coupling, so the magnetic order that is given may exist only without it."]}, "run_times": {"relaxation_and_ground_state": ["Our DFT code, r²SCAN single point, 7 runs (14 atoms): from 8 s (128 k-points, light settings) to 43 s (128 k-points, spin-polarised, light settings) on 4 vCPUs (AMD EPYC), summing to 2.7 min.", "Our DFT code, r²SCAN single point, 9 runs (spin-polarised): from 8 s (28 atoms, 64 k-points, light settings) to 20 s (28 atoms, 216 k-points) on 16 vCPUs, summing to 1.9 min.", "Our DFT code, r²SCAN relaxation, 4 runs: from 9 s (14 atoms, 432 k-points, 5 steps) to 21 s (28 atoms, 216 k-points, spin-polarised, 5 steps) on 16 vCPUs (AMD EPYC), summing to 64 s.", "Our DFT code, r²SCAN single point with band energies (14 atoms, 432 k-points, bands at 115 k-points, spin-polarised): 22 s on 16 vCPUs (AMD EPYC).", "Our DFT code, r²SCAN single point with density of states (14 atoms, 5×5×5 k-mesh, 10×10×10 k-mesh for the density of states, spin-polarised): 13 s on 16 vCPUs (AMD EPYC).", "Our DFT code, r²SCAN+SOC single point with density of states, 2 runs (14 atoms, 5×5×5 k-mesh, 10×10×10 k-mesh for the density of states): 2.0 to 4.3 min each on 16 vCPUs (AMD EPYC).", "Our DFT code, r²SCAN+SOC single point with density of states (14 atoms, 5×5×5 k-mesh, 10×10×10 k-mesh for the density of states): 42 s on 16 vCPUs (AMD EPYC).", "Together these used 3.0 vCPU-hours."]}}